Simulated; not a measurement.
{"formula": "Fr2AmB2O7", "space_group": "C2/c", "property": "relaxed structure and formation energy", "method": {"name": "r²SCAN", "program": "dft", "known_error": "On compounds of Pa to Cm in our tests, with or without rVV10, it missed over 50 measured formation enthalpies by 0.07 to 0.08 eV per atom and 147 volumes by 2.2% on average."}, "notes": ["DFT took every step of the relaxation. No distortion of lower symmetry was looked for, except any that an order of spins or orbitals brings, so the crystal may be unstable against one.", "The values with spin–orbit coupling rest on a further run, with no atom moved and the spins started along c. All the others leave it out. With Pa to Cm we haven't tested the coupling's effect on the formation energy against measurement, and it can differ much between functionals and between programs.", "The hull is built from a list of measured and predicted phases of these elements, in the same method. Most of those were relaxed by a learned potential and then loosely by DFT, which in a few left the potential's cell as it was.", "The density takes Am's mass number as 243.", "A label such as O1 counts that element's sites, in the structure's order.", "Our list of phases has no other structure of this formula, so none was compared.", "Nearly all the compounds of Am and Fr from which the hull is built are copies of like elements' compounds, so a missing competing phase is likelier than usual.", "A partly filled 5f shell has several states in r²SCAN, and a calculation can end in one that is up to 0.1 eV per atom above the lowest, with another gap and another ranking of the magnetic orders. In our tests against measurement, r²SCAN bound trivalent americium too weakly, by about 0.8 eV for each Am atom, and tetravalent by 0.4. So it can make americium divalent where it really isn't.", "The moments on americium are the spins alone, without the orbital moment. In trivalent americium, the usual kind, the orbital moment cancels the spin, so americium may really have no moment.", "Francium and americium have no stable isotopes, so this crystal is radioactive.", "r²SCAN can choose the wrong magnetic order, or give one to a crystal that really has none."], "caution": "Some of these results are doubtful; see the notes after them.", "structure": {"cell": {"a": 13.357, "b": 5.37, "c": 13.513, "beta": 117.33}, "sites": [["Fr", "8f", 0.0995, 0.2188, 0.6504], ["Am", "4c", 0.25, 0.25, 0], ["B", "8f", 0.0889, 0.2619, 0.352], ["O", "4e", 0, 0.1814, 0.25], ["O", "8f", 0.1213, 0.5036, 0.3663], ["O", "8f", 0.1342, 0.0785, 0.4296], ["O", "8f", 0.1871, 0.3018, 0.09]], "relaxed_in": "r²SCAN", "before_relaxation": {"source": "a guess, made by putting other elements into another crystal's structure, with its cell estimated from like compounds, by learned potentials and a fit to DFT's volumes", "space_group": "C2/c", "cell": {"a": 13.075, "b": 5.482, "c": 13.157, "beta": 114.71}, "sites": [["Fr", "8f", 0.1038, 0.2275, 0.6524], ["Am", "4c", 0.25, 0.25, 0], ["B", "8f", 0.0884, 0.2576, 0.3513], ["O", "4e", 0, 0.1804, 0.25], ["O", "8f", 0.1201, 0.4969, 0.3727], ["O", "8f", 0.1392, 0.071, 0.4264], ["O", "8f", 0.1814, 0.2874, 0.0991]]}}, "values": {"formation_energy_eV_per_atom": -2.373, "energy_above_hull_meV_per_atom": 0, "band_gap_eV": 0.98, "gap_is_direct": true, "least_direct_gap_eV": 0.98, "density_g_per_cm3": 6.35, "volume_Å3_per_atom": 17.94, "magnetic_order": "ferromagnetic", "kind_of_order_is_decided_in_this_method": false, "net_moment_μB_per_formula_unit": 3.0, "formation_energy_with_spin_orbit_eV_per_atom": -2.43, "band_gap_with_spin_orbit_eV": 1.05, "dimensions_of_bonding": 3, "is_polar": false, "nearest_neighbours_Å": {"B–O": 1.35, "Am–O": 1.79, "Fr–O": 3.09}, "neighbours": {"Fr": "9 O at 3.09 to 3.74 Å [3 more O at 3.92 to 4.02 Å]", "Am": "6 O (2 at 1.79, 2 at 2.25 and 2 at 2.26 Å, the nearest two 180° apart) [AmO₆ octahedron, uneven bonds]", "B": "3 O (1 at 1.35, 1 at 1.36 and 1 at 1.41 Å)", "O1": "2 B at 1.41 Å (144° apart) and 2 Fr at 3.14 Å", "O2 and O3": "1 B at 1.35 to 1.36 Å, 1 Am at 2.25 to 2.26 Å and 2 Fr at 3.17 to 3.31 Å", "O4": "1 Am at 1.79 Å and 4 Fr at 3.09 to 3.74 Å"}, "shortest_distances_of_other_pairs_Å": {"Fr–B": 3.59}, "lowest_mixture_of_other_formulas": [{"formula": "FrBO2", "space_group": "R-3c", "share_of_atoms": 0.542, "formation_energy_eV_per_atom": -2.377, "structure_is_by_analogy": true}, {"formula": "AmO2", "space_group": "Fm-3m", "share_of_atoms": 0.25, "formation_energy_eV_per_atom": -3.092}, {"formula": "Fr4(O2)9", "space_group": "P2_1/c", "share_of_atoms": 0.115, "formation_energy_eV_per_atom": -0.512, "structure_is_by_analogy": true}, {"formula": "FrB3O5", "space_group": "P2_12_12_1", "share_of_atoms": 0.094, "formation_energy_eV_per_atom": -2.575, "structure_is_by_analogy": true}], "energy_above_that_mixture_meV_per_atom": -12}, "notes_on_the_results": {"notes": ["The lowest orders that were compared lie within 1 meV per magnetic atom of each other, so in this method the crystal would order only below about 10 K, if at all, unless other pairs of spins couple more strongly.", "Through its 6 O, Am shares corners with 4 B. Through its 3 O, B shares corners with 2 Am and 1 B (B–O–B 144°). That count leaves out Fr.", "The formation energy is relative to bcc Fr (a calculated form, as the solid has never been made), distorted double hcp Am (antiferromagnetic in r²SCAN, unlike the real metal), α-rhombohedral B and O₂ molecules.", "The relaxed crystal is itself among the listed phases, one built by analogy with a form of Cs₂UB₂O₇.", "The magnetic order is undecided, since the lowest states are too close to rank with confidence.", "The band gap is direct, at Γ. Both edges of the gap belong to the majority spin. r²SCAN puts the filled 5f levels of americium too high and the empty ones too low, so the real gap may be much wider than r²SCAN's, as it was by 1.5 to 2 eV in our tests of three dioxides."]}, "run_times": {"relaxation_and_ground_state": ["r²SCAN single point, 27 runs: from 22 s (24 atoms, 60 k-points, light settings) to 8.4 min (48 atoms, 36 k-points, spin-polarised, light settings) on 16 vCPUs (Intel Xeon), summing to 83 min.", "r²SCAN single point (96 atoms, 15 k-points, spin-polarised, light settings): 8.8 min on 32 vCPUs (Intel Xeon).", "r²SCAN relaxation (24 atoms, 48 k-points, spin-polarised, 16 steps): 11 min on 16 vCPUs (Intel Xeon).", "r²SCAN single point with band energies, 3 runs (24 atoms, spin-polarised): from 54 s (30 k-points, bands at 10 k-points) to 3.0 min (120 k-points, bands at 102 k-points) on 16 vCPUs (Intel Xeon), summing to 6.2 min.", "r²SCAN+SOC single point with band energies (24 atoms, 30 k-points, bands at 10 k-points): 6.0 min on 16 vCPUs (Intel Xeon).", "Together these used 33 vCPU-hours."]}}